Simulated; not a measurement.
{"formula": "YbS", "space_group": "Fm-3m", "property": "the optical frequencies, with the atoms that move in each", "method": {"name": "lattice dynamics at Γ, starting from the crystal as relaxed in r²SCAN+rVV10", "program": "our DFT code", "run_in": "r²SCAN+rVV10", "as_run": ["Our DFT code calculated the vibrations at Γ from displacements in r²SCAN+rVV10, for the relaxed crystal."], "in_general": "The harmonic frequencies at the zone centre of the primitive cell are calculated in the ground state's own method and magnetic order, for a metal or an insulator. They leave out the longitudinal shift, anharmonicity and the rest of the zone, so they can't show that a crystal is stable. Against 15 or more crystals' measurements, r²SCAN's and HSE06's highest frequency was typically 2 or 3% off, more if soft. Our DFT code gives the force constants, or VASP the forces on displaced atoms, from which our own scripts take them. The scripts impose the crystal's symmetry and the acoustic sum rule, and find the modes."}, "notes": ["Our DFT code calculated the vibrations at Γ from displacements in r²SCAN+rVV10, for the relaxed crystal."], "values": {"lowest_optical_vibration_at_Γ_in_cm⁻¹": 236, "highest_vibration_at_Γ_without_the_longitudinal_shift_in_cm⁻¹": 236}, "structure": {"cell": {"a": 5.524}, "sites": [["Yb", "4a", 0, 0, 0], ["S", "4b", 0.5, 0.5, 0.5]], "relaxed_in": "r²SCAN+rVV10", "starting_structure": "a measured one from the Crystallography Open Database"}, "notes_on_the_results": {"notes": ["Optical vibrations at Γ in cm⁻¹: 236 (×3). Its kinetic energy is 84% S and 16% Yb.", "Each element's frequency in cm⁻¹, if one of its atoms moved in every primitive cell, all in step, with the other atoms held, as a root mean square over sites and directions: Yb 93 and S 217. That leaves out the forces between an atom and its own copies, the nearest 3.9 Å away, so an atom that moved alone could be far faster. The root mean square of all the frequencies at Γ, with the three acoustic ones as zero, is 167 cm⁻¹."]}, "run_times": {"this_calculation": ["Our DFT code, r²SCAN+rVV10 finite-difference Γ-point phonons with their ground state (2 atoms, 17×17×17 k-mesh): 35 s on 16 vCPUs (Intel Xeon)."]}}